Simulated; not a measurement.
{"material": "amorphous SiO₂/largely crystalline HfO₂ with an oxide layer of 50% Be and 50% P, at 3.6×10¹⁴ cations/cm²", "family": "thinner and thicker dipole layers between amorphous silica and largely crystalline hafnia", "design": {"dopant": "P", "codopant": "Be", "share": 50, "cations": 4}, "added_cations_1e14_per_cm2": {"Be": 1.81, "P": 1.81}, "method": "Learned potentials made this structure. NEP89 quenched the two films, and PET-MAD relaxed them, and then, with every mass set to 25 u, melted the middle of the stack at 5000 K, held it at 3200 K for 4.5 ps, cooled it to 1400 K in 9 ps and then to 100 K, and relaxed it. r²SCAN at 500 eV (PAW, Γ point, dipole correction) then relaxed it for up to 12 steps, towards 0.12 eV/Å. Atoms tagged 0 stayed where the potentials put them, and those tagged 2 moved as one body. The undoped stacks' and crystalline oxides' values were calculated beforehand in the DFT code, with the same PAW files. A threshold shift is the vacuum step of a blank, which is the same stack with a layer of HfO₂, less this stack's. In trials with P alone, at eight cations a cell, no chain of bonds joined the silica to the hafnia in 3 of 16 cells. The shift of such a cell is that of two separate faces with the oxide between them, and not of a bonded gate stack. The blank's layer has as many cations as this one. What HSE06 adds to the blank is taken from a blank with eight. No cell was tested for whether bonds still join the silica to the hafnia.", "check_against_measurements": "At this dose the method failed its check. With La, Al and Y, mean shifts from the blank were 0.165 V off, where predicting no shift gives 0.166, though the three came out in the measured order. From the stack with no layer, which wasn't the check's zero, they were 0.05 V off. The measured values were interpolated or scaled from other doses, and the other elements and quantities are unchecked at this one. No measured shift was compared for Be. No measured shift was compared for P.", "limits": "There is no silicon channel, gate metal or fixed charge, and the layer was put at the interface by hand. The potentials have no explicit long-range electrostatics. PET-MAD's energies favour large dipoles more than r²SCAN's do, so it probably exaggerates differences between layers. The slab's free faces can set its gap. The melt's height is fixed by an assumed volume for each oxide, which the added thickness mostly repeats.", "note": "This is one small glass. Its step scatters from glass to glass by 0.6 to 1.2 V, depending on the layer, so only the mean of many is a prediction. A state's shares are as the DFT code divides it among the atoms, and another division would give other shares.", "zero_of_the_shifts": "The blank only adds HfO₂ to HfO₂, which should shift nothing, yet its vacuum step lies 0.21 ± 0.05 V from that of the stack with no layer, for an unknown cause. So the zero of these shifts is unsure by about that much, and those from the blank were mostly more negative than the measured ones. This layer's mean shift is negative from the blank and positive from the stack with no layer, so the calculation doesn't show which way it moves a threshold.", "threshold_shift_of_all_cells_V": {"mean": -0.17, "standard_error": 0.089, "cells": 127, "mean_from_the_stack_with_no_layer": 0.041}, "r2SCAN": {"vacuum_step_hafnia_less_silica_eV": 0.079, "slab_gap_eV": 4.351, "highest_filled_state_shares": {"Si": 0.0, "O": 0.95, "Hf": 0.04, "P": 0.0, "Be": 0.0}, "lowest_empty_state_shares": {"Si": 0.01, "O": 0.41, "Hf": 0.57, "P": 0.0, "Be": 0.0}, "threshold_shift_V": -0.578, "largest_force_left_eV_per_angstrom": 0.072, "dopants": {"Be": {"effective_coordination_number": 3.27, "oxygen_bond_angstrom": 1.578, "share_of_its_oxygens_on_Si": 0.14, "share_of_its_oxygens_on_Hf": 0.57}, "P": {"effective_coordination_number": 3.88, "oxygen_bond_angstrom": 1.535, "share_of_its_oxygens_on_Si": 0.25, "share_of_its_oxygens_on_Hf": 0.38}}, "Si_O_Si_bridges": 44, "oxygens_on_one_Si": 8, "O_O_bonds": 0}, "structure_from_the_learned_potentials": {"cell_angstrom": [10.5, 10.5, 29.0], "elements": "Si O O Si Si Si Si O O Si Si O Si O O O O O O Si O O Si O O O O Si O Si O Si O O O O O O Si O O O Si O Si O Si Si O Si O Si Si O O Si O O O O O O O Si O Si O O O O O O O O O O Hf O O O O O O Hf Hf O Hf Hf Hf Hf O Hf O O Hf Hf Hf O O O O O O Hf Hf O O O O O O O Hf O O Hf O O O O O Hf O Hf O O O O O O O Hf O Hf O Hf Hf O O O Hf O Hf Hf O O P O P O O Be O O Be", "tags": "11100111110010101000110110011010100010101011100001110010100110110111010111121121121111111211121121112122112111212211122121112212122112112111221111111111111", "positions_angstrom": [[1.349, 9.223, 15.794], [4.224, 4.345, 10.887], [2.814, 8.788, 11.945], [3.596, 3.694, 6.788], [5.059, 10.08, 8.608], [7.158, 3.464, 12.77], [1.709, 5.717, 12.979], [1.503, 1.217, 12.131], [9.397, 0.876, 12.133], [1.447, 8.726, 12.82], [6.963, 6.134, 8.375], [6.933, 4.547, 8.666], [9.506, 9.99, 11.283], [4.485, 0.013, 5.397], [7.536, 3.464, 11.152], [4.47, 0.942, 7.911], [0.124, 2.272, 14.017], [0.477, 1.61, 8.055], [4.698, 9.013, 7.46], [1.615, 8.083, 7.246], [5.71, 4.241, 13.026], [10.087, 5.582, 9.569], [4.222, 6.594, 6.74], [10.43, 3.284, 11.407], [8.33, 4.299, 13.467], [10.227, 4.294, 7.397], [6.672, 10.283, 8.774], [4.172, 9.489, 11.429], [3.354, 2.843, 12.891], [5.058, 1.201, 6.394], [6.952, 2.014, 13.496], [3.952, 9.093, 5.996], [10.008, 10.467, 9.847], [4.401, 7.62, 5.46], [2.312, 8.982, 6.037], [0.42, 6.954, 7.174], [1.411, 7.235, 13.379], [8.428, 6.353, 7.672], [4.249, 3.16, 9.774], [5.656, 6.439, 7.483], [0.144, 9.049, 11.95], [4.059, 3.789, 8.335], [3.039, 1.595, 11.84], [3.199, 2.052, 10.313], [7.119, 3.2, 9.602], [4.502, 2.638, 5.944], [7.608, 0.792, 7.875], [0.862, 3.185, 7.872], [8.03, 2.126, 8.746], [6.971, 8.013, 11.126], [1.446, 9.594, 14.222], [0.499, 4.51, 10.448], [9.959, 5.845, 7.913], [2.048, 3.235, 6.771], [8.126, 9.158, 11.098], [10.395, 0.1, 8.308], [6.899, 7.095, 9.768], [1.39, 3.783, 9.298], [3.802, 5.15, 6.139], [4.11, 9.758, 9.845], [0.837, 2.424, 16.383], [8.996, 0.065, 7.446], [0.721, 4.901, 13.949], [4.199, 4.262, 12.503], [0.916, 9.347, 8.047], [0.052, 1.991, 12.434], [5.694, 2.453, 9.784], [5.54, 8.666, 11.567], [6.688, 1.162, 6.559], [1.363, 5.448, 11.421], [2.917, 7.122, 7.655], [7.27, 7.122, 12.466], [3.781, 0.269, 19.392], [3.352, 4.016, 15.405], [9.73, 2.598, 18.468], [6.876, 0.313, 23.603], [9.443, 5.428, 14.656], [1.908, 0.016, 16.636], [8.806, 6.09, 21.963], [10.102, 5.554, 18.739], [2.286, 5.341, 17.356], [10.07, 4.049, 21.221], [3.304, 5.446, 13.099], [6.321, 1.148, 15.169], [2.71, 7.045, 18.526], [7.06, 6.43, 14.829], [2.626, 2.322, 15.139], [6.258, 6.348, 18.62], [0.307, 2.432, 20.228], [5.404, 5.89, 22.472], [9.241, 7.635, 19.859], [5.749, 2.381, 20.591], [5.944, 0.064, 17.2], [3.716, 9.481, 22.431], [10.438, 0.702, 17.488], [10.417, 6.0, 20.697], [7.742, 7.668, 21.256], [5.488, 5.434, 16.803], [6.36, 2.721, 16.286], [7.727, 7.239, 17.554], [6.788, 4.891, 23.446], [10.352, 6.185, 16.361], [0.508, 7.591, 21.727], [5.636, 9.932, 22.412], [7.068, 10.232, 18.858], [6.623, 8.432, 19.618], [7.55, 2.756, 21.513], [6.378, 6.14, 20.69], [7.248, 4.626, 18.6], [3.557, 7.861, 20.076], [2.128, 2.553, 21.347], [0.986, 8.005, 18.88], [2.88, 0.625, 21.175], [6.202, 7.96, 22.583], [1.578, 3.58, 19.036], [9.657, 7.459, 17.76], [4.119, 5.525, 19.015], [6.521, 0.345, 20.795], [4.762, 4.177, 21.449], [9.066, 10.038, 18.672], [3.649, 6.621, 22.974], [3.089, 4.138, 20.389], [4.497, 7.063, 15.051], [3.923, 0.365, 17.418], [8.684, 9.347, 21.874], [10.028, 0.881, 21.318], [3.344, 2.186, 17.096], [9.041, 2.477, 23.552], [10.391, 9.117, 16.493], [1.977, 5.716, 20.94], [4.596, 1.367, 21.999], [0.488, 4.35, 17.407], [4.114, 9.49, 15.678], [8.318, 1.006, 22.433], [2.31, 7.889, 16.169], [10.368, 9.397, 20.535], [8.442, 4.132, 22.648], [4.455, 3.033, 19.179], [0.928, 0.622, 19.276], [9.277, 3.897, 16.089], [2.599, 7.748, 21.73], [1.595, 9.68, 21.479], [7.841, 3.072, 17.584], [4.027, 4.163, 17.354], [4.113, 0.435, 12.181], [7.066, 8.986, 14.276], [3.917, 8.051, 16.006], [4.343, 7.836, 17.494], [7.582, 7.624, 13.953], [4.391, 1.3, 14.996], [9.106, 7.39, 14.089], [5.709, 6.149, 15.478], [8.892, 1.355, 16.246], [6.999, 1.83, 18.942], [9.896, 2.428, 15.448]]}, "structure_after_r2SCAN": {"cell_angstrom": [10.5, 10.5, 29.0], "elements": "Si O O Si Si Si Si O O Si Si O Si O O O O O O Si O O Si O O O O Si O Si O Si O O O O O O Si O O O Si O Si O Si Si O Si O Si Si O O Si O O O O O O O Si O Si O O O O O O O O O O Hf O O O O O O Hf Hf O Hf Hf Hf Hf O Hf O O Hf Hf Hf O O O O O O Hf Hf O O O O O O O Hf O O Hf O O O O O Hf O Hf O O O O O O O Hf O Hf O Hf Hf O O O Hf O Hf Hf O O P O P O O Be O O Be", "tags": "11100111110010101000110110011010100010101011100001110010100110110111010111121121121111111211121121112122112111212211122121112212122112112111221111111111111", "positions_angstrom": [[1.734, 9.26, 15.675], [4.327, 4.349, 10.873], [2.936, 8.663, 11.866], [3.596, 3.694, 6.788], [5.059, 10.08, 8.608], [7.34, 3.566, 12.742], [1.854, 5.689, 12.925], [1.53, 1.308, 12.13], [9.44, 0.841, 12.09], [1.579, 8.675, 12.751], [6.963, 6.134, 8.375], [6.933, 4.547, 8.666], [9.598, 9.963, 11.269], [4.485, 0.013, 5.397], [7.617, 3.514, 11.112], [4.47, 0.942, 7.911], [-0.037, 2.34, 13.92], [0.477, 1.61, 8.055], [4.698, 9.013, 7.46], [1.615, 8.083, 7.246], [5.864, 4.279, 13.0], [10.103, 5.603, 9.566], [4.222, 6.594, 6.74], [10.401, 3.296, 11.35], [8.491, 4.467, 13.383], [10.227, 4.294, 7.397], [6.672, 10.283, 8.774], [4.247, 9.472, 11.419], [3.53, 2.82, 12.877], [5.058, 1.201, 6.394], [7.246, 2.132, 13.497], [3.952, 9.093, 5.996], [10.066, 10.482, 9.843], [4.401, 7.62, 5.46], [2.312, 8.982, 6.037], [0.42, 6.954, 7.174], [1.515, 7.196, 13.334], [8.428, 6.353, 7.672], [4.294, 3.163, 9.768], [5.656, 6.439, 7.483], [0.284, 9.057, 11.896], [4.059, 3.789, 8.335], [3.07, 1.606, 11.825], [3.235, 2.067, 10.303], [7.145, 3.209, 9.597], [4.502, 2.638, 5.944], [7.608, 0.792, 7.875], [0.862, 3.185, 7.872], [8.03, 2.126, 8.746], [7.056, 8.013, 11.111], [1.72, 9.599, 14.098], [0.508, 4.519, 10.438], [9.959, 5.845, 7.913], [2.048, 3.235, 6.771], [8.246, 9.109, 11.04], [10.395, 0.1, 8.308], [6.915, 7.084, 9.764], [1.39, 3.783, 9.298], [3.802, 5.15, 6.139], [4.133, 9.756, 9.846], [1.202, 2.456, 16.187], [8.996, 0.065, 7.446], [0.942, 4.821, 13.913], [4.352, 4.262, 12.49], [0.916, 9.347, 8.047], [0.036, 2.015, 12.388], [5.731, 2.443, 9.783], [5.657, 8.726, 11.549], [6.688, 1.162, 6.559], [1.446, 5.419, 11.382], [2.917, 7.122, 7.655], [7.387, 7.142, 12.452], [4.252, 0.257, 19.274], [3.889, 3.978, 15.315], [10.202, 2.652, 18.366], [7.383, 0.34, 23.492], [9.693, 5.473, 14.602], [2.337, 0.07, 16.458], [9.313, 6.117, 21.852], [10.654, 5.619, 18.624], [2.769, 5.338, 17.189], [10.577, 4.076, 21.111], [3.446, 5.451, 13.049], [6.822, 1.235, 15.212], [3.136, 7.002, 18.446], [7.442, 6.531, 14.829], [3.125, 2.299, 15.128], [6.696, 6.42, 18.538], [0.811, 2.473, 20.116], [5.911, 5.917, 22.362], [9.745, 7.658, 19.759], [6.25, 2.423, 20.501], [6.397, 0.086, 17.111], [4.224, 9.508, 22.32], [10.855, 0.764, 17.389], [10.922, 6.027, 20.601], [8.25, 7.695, 21.146], [5.956, 5.489, 16.73], [6.683, 2.831, 16.337], [8.201, 7.262, 17.471], [7.296, 4.918, 23.336], [10.749, 6.227, 16.233], [1.016, 7.618, 21.616], [6.143, 9.959, 22.302], [7.539, 10.267, 18.762], [7.109, 8.464, 19.514], [8.057, 2.783, 21.402], [6.865, 6.185, 20.584], [7.685, 4.694, 18.573], [4.056, 7.826, 19.956], [2.635, 2.58, 21.237], [1.476, 8.09, 18.76], [3.388, 0.652, 21.065], [6.709, 7.987, 22.472], [2.057, 3.637, 18.924], [10.12, 7.494, 17.663], [4.572, 5.499, 18.903], [7.029, 0.372, 20.685], [5.269, 4.204, 21.339], [9.528, 10.078, 18.589], [4.157, 6.648, 22.864], [3.589, 4.154, 20.292], [4.849, 7.03, 14.939], [4.366, 0.348, 17.296], [9.192, 9.374, 21.763], [10.536, 0.908, 21.207], [3.737, 2.182, 17.078], [9.548, 2.504, 23.442], [10.8, 9.169, 16.413], [2.484, 5.743, 20.83], [5.104, 1.394, 21.888], [0.966, 4.392, 17.265], [4.537, 9.47, 15.557], [8.825, 1.032, 22.323], [2.682, 7.919, 16.01], [10.872, 9.424, 20.435], [8.95, 4.159, 22.537], [4.94, 3.021, 19.095], [1.397, 0.679, 19.107], [9.606, 3.96, 16.051], [3.107, 7.776, 21.62], [2.102, 9.707, 21.368], [8.265, 3.153, 17.554], [4.569, 4.131, 17.261], [4.091, 0.403, 12.182], [7.449, 9.064, 14.196], [4.284, 8.042, 15.88], [4.709, 7.828, 17.37], [7.893, 7.682, 13.869], [4.866, 1.275, 15.039], [9.41, 7.41, 13.878], [6.08, 6.181, 15.4], [9.155, 1.409, 16.225], [7.484, 1.854, 18.863], [10.133, 2.496, 15.392]]}, "run_times": ["melt and quench of 2 cells with the learned potential PET-MAD, 64 runs (155 atoms): 3,953 to 5,178 s each on 4 vCPUs (AMD EPYC).", "r²SCAN relaxation, 128 runs (155 atoms): 99 to 904 s each on 16 vCPUs (AMD EPYC, Intel Xeon).", "HSE06 single point, 3 runs (155 atoms): 358 to 512 s each on 16 vCPUs (AMD EPYC)."]}